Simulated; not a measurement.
{"formula": "LaAgZnAl2", "space_group": "I-4m2", "property": "Bader charges", "method": {"name": "r²SCAN, with Bader's analysis of the density", "program": "our DFT code", "known_error": "In our tests on over 100 crystals, our DFT code's and VASP's mean charges of an element differed by 0.01 e in the median, and by about 0.3 e at most, in perchlorates, where our DFT code's match a calculation with all the electrons."}, "notes": ["A Bader charge is not an oxidation state: in a salt it's usually smaller, and in an alloy it also counts how the atoms share the space.", "Our own script averages the atoms' charges, and gives any maximum of the density on a bond between two like atoms of a non-metal or metalloid to those atoms.", "Electrons between the atoms, as in an electride, count as an atom's unless the density has a maximum there."], "structure": {"cell": {"a": 4.425, "c": 10.649}, "sites": [["La", "2a", 0, 0, 0], ["Ag", "2c", 0, 0.5, 0.25], ["Zn", "2d", 0, 0.5, 0.75], ["Al", "4e", 0, 0, 0.3786]], "relaxed_in": "r²SCAN", "starting_structure": "a calculated one from the Alexandria database"}, "values": {"mean_charges_e": {"La": 1.46, "Ag": -1.43, "Zn": -0.83, "Al": 0.4}, "mean_basin_volumes_Å3": {"La": 23.6, "Ag": 26.2, "Zn": 21.4, "Al": 16.5}}, "ground_state": {"method": "r²SCAN", "program": "our DFT code", "energy_above_hull_meV_per_atom": 39, "magnetic_order": "none"}, "run_times": {"this_property": ["Our DFT code, r²SCAN single point with Bader charges (5 atoms, 864 k-points): 22 s on 4 vCPUs (AMD EPYC)."]}}